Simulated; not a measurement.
{"formula": "Ce2Np2S7", "space_group": "Imm2", "property": "band gap", "method": {"name": "HSE06, without phonons or spin–orbit coupling", "program": "dft", "known_error": "We have no test on such magnets, and in our tests on four magnetic dioxides of actinides HSE06 missed the measured gap by 0.3 eV on average."}, "notes": ["The least direct gap is taken within one spin.", "HSE06 with spin–orbit coupling isn't set up here for magnets.", "Spin–orbit coupling, which is left out, splits a partly filled f shell, and may change this gap markedly.", "Coordinates of k are in the reciprocal axes of the conventional cell.", "The remaining notes are on the crystal's structure and ground state.", "r²SCAN leaves the 4f electron of trivalent Ce at the Fermi level, which can make an insulator a metal. A partly filled 4f shell has several states in r²SCAN, and a calculation can end in one that is up to 0.1 eV per atom above the lowest.", "A partly filled 5f shell has several states in r²SCAN, and a calculation can end in one that is up to 0.1 eV per atom above the lowest, with another gap and another ranking of the magnetic orders.", "The ground state's moments on neptunium are the spins alone, without the orbital moments that spin–orbit coupling brings. The real moments on neptunium, and their order, may be quite different, or they may vanish.", "r²SCAN puts the filled 5f levels of neptunium too high and the empty ones too low, which can close a gap, and then makes its magnetic order unreliable.", "r²SCAN can give a metal moments that are too large, or that the real one lacks, and can choose the wrong order."], "caution": "The crystal's structure or ground state is in some doubt; see the notes after the results.", "structure": {"cell": {"a": 4.063, "b": 14.102, "c": 8.636}, "sites": [["Ce", "4d", 0, 0.2428, 0], ["Np", "2a", 0, 0, 0.2518], ["Np", "2b", 0, 0.5, 0.2114], ["S", "2a", 0, 0, 0.9339], ["S", "4d", 0, 0.1075, 0.5302], ["S", "4d", 0, 0.316, 0.3068], ["S", "4d", 0, 0.369, 0.7047]], "relaxed_in": "r²SCAN", "starting_structure": "a calculated one from the Alexandria database"}, "values": {"band_gap_eV": 0.85, "gap_type": "indirect", "valence_top_at": "Γ", "conduction_bottom_at": "zone-boundary point k = (0, 1, 0)", "least_direct_gap_eV": 1.05, "least_direct_gap_at": "Γ", "band_gap_with_spin_orbit_eV": null}, "ground_state": {"method": "r²SCAN", "program": "dft", "energy_above_hull_meV_per_atom": 42, "band_gap_eV": 0.0, "band_gap_with_spin_orbit_eV": 0.0, "magnetic_order": "ferromagnetic", "kind_of_order_is_decided_in_this_method": false}, "notes_on_the_results": {"notes": ["Both edges belong to the majority spin.", "The structure was relaxed as a metal's, since r²SCAN leaves it no gap.", "The remaining notes are on the crystal's structure and ground state.", "The magnetic order is undecided, since the lowest states are too close to rank with confidence.", "Relaxing the crystal in its magnetic order failed or led to another order, so its structure is not its own minimum.", "A distortion to a lower symmetry strains the crystal by up to 0.3% and shifts atoms by up to 0.03 Å, which is averaged out in the structure that is given."]}, "run_times": {"this_property": ["HSE06 single point with band energies (11 atoms, 80 k-points, bands at 6 k-points, spin-polarised): 46 min on 16 vCPUs (Intel Xeon).", "PBEsol+U single point, 2 runs (11 atoms, 12 k-points, spin-polarised): 13 to 77 s each on 4 vCPUs (AMD EPYC).", "PBEsol+U search for the lowest filling of the orbitals (11 atoms, 12 k-points, spin-polarised, light settings): 2.9 min on 4 vCPUs (AMD EPYC).", "HSE06 single point with band energies, with its SCF unconverged, 2 runs (11 atoms, 80 k-points, bands at 6 k-points, spin-polarised): 73 s to 3.5 min each on 32 vCPUs.", "Together these used 15 vCPU-hours."]}}